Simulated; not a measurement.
{"formula": "CaPtGe2", "space_group": "Immm", "property": "relaxed structure and formation energy", "method": {"name": "r²SCAN", "program": "dft", "known_error": "On alloys and other crystals with few anions or none in our tests, it missed measured formation enthalpies by 0.05 eV per atom and volumes by 1.5% on average. Its competing phases and elements may have used one too. Put on one zero, their energies agreed within 0.13 meV per atom in nine of ten, but about one magnetic run in fifty ended in another state."}, "notes": ["A learned potential took the relaxation's first steps, and DFT finished it. No distortion of lower symmetry was looked for, except any that an order of spins or orbitals brings, so the crystal may be unstable against one.", "The values with spin–orbit coupling rest on a further run, with no atom moved. All the others leave it out.", "The hull is built from a list of measured and predicted phases of these elements, in the same method. Most of those were relaxed by a learned potential and then loosely by DFT, which in a few left the potential's cell as it was.", "In our tests the cohesive energies of 22 transition metals missed by 0.4 eV per atom on average, and a compound carries its elements' errors in proportion.", "The states at the Fermi level are averaged over about 0.1 eV.", "A label such as Ca1 counts that element's sites, in the structure's order.", "The formation energy is relative to fcc Ca, fcc Pt and diamond Ge."], "caution": "Some of these results are doubtful; see the notes after them.", "structure": {"cell": {"a": 4.417, "b": 8.851, "c": 16.109}, "sites": [["Ca", "4g", 0, 0.247, 0], ["Ca", "4i", 0, 0, 0.2028], ["Pt", "8l", 0, 0.2505, 0.3517], ["Ge", "4i", 0, 0, 0.4229], ["Ge", "4j", 0.5, 0, 0.0748], ["Ge", "8l", 0, 0.3511, 0.1974]], "relaxed_in": "r²SCAN", "before_relaxation": {"source": "a calculated one from the Materials Project", "space_group": "Immm", "cell": {"a": 4.426, "b": 8.858, "c": 16.112}, "sites": [["Ca", "4g", 0, 0.2467, 0], ["Ca", "4i", 0, 0, 0.2031], ["Pt", "8l", 0, 0.2504, 0.3518], ["Ge", "4i", 0, 0, 0.4229], ["Ge", "4j", 0.5, 0, 0.0748], ["Ge", "8l", 0, 0.3508, 0.1973]]}}, "values": {"formation_energy_eV_per_atom": -0.788, "energy_above_hull_meV_per_atom": 0, "cohesive_energy_eV_per_atom": 4.67, "band_gap_eV": 0.0, "states_at_fermi_level_per_eV_per_atom": 0.29, "unenhanced_sommerfeld_coefficient_mJ_per_K2_per_mol_of_atoms": 0.69, "density_g_per_cm3": 8.02, "volume_Å3_per_atom": 19.68, "magnetic_order": "none", "formation_energy_with_spin_orbit_eV_per_atom": -0.78, "band_gap_with_spin_orbit_eV": 0.0, "states_at_fermi_level_with_spin_orbit_per_eV_per_atom": 0.3, "dimensions_of_bonding": 3, "is_polar": false, "nearest_neighbours_Å": {"Ge–Ge": 2.41, "Pt–Ge": 2.5, "Ca–Ge": 3.02, "Ca–Pt": 3.24}, "neighbours": {"Ca1": "4 Pt at 3.25 Å and 10 Ge (2 at 3.31, 4 at 3.33 and 4 at 3.38 Å)", "Ca2": "8 Ge (2 at 3.02, 4 at 3.03 and 2 at 3.11 Å) and 6 Pt (4 at 3.24 and 2 at 3.27 Å) [1 more Ge at 3.54 Å]", "Pt": "5 Ge (1 at 2.50, 3 at 2.51 and 1 at 2.64 Å) and 5 Ca (2 at 3.24, 2 at 3.25 and 1 at 3.27 Å)", "Ge1": "1 Ge at 2.49 Å, 2 Pt at 2.50 Å and 4 Ca at 3.38 Å [4 more Ge at 3.22 Å]", "Ge2": "1 Ge at 2.41 Å, 2 Pt at 2.51 Å and 6 Ca (2 at 3.02 and 4 at 3.33 Å)", "Ge3": "3 Pt (2 at 2.51 and 1 at 2.64 Å), 1 Ge at 2.64 Å and 4 Ca (2 at 3.03, 1 at 3.11 and 1 at 3.31 Å) [4 more Ge at 3.22 to 3.31 Å]"}, "shortest_distances_of_other_pairs_Å": {"Ca–Ca": 3.93, "Pt–Pt": 3.95}, "lowest_mixture_of_other_formulas": [{"formula": "Ca2Pt3Ge5", "space_group": "Ibam", "share_of_atoms": 0.625, "formation_energy_eV_per_atom": -0.736, "structure_is_from": "OQMD"}, {"formula": "Ca2PtGe3", "space_group": "P6/mmm", "share_of_atoms": 0.375, "formation_energy_eV_per_atom": -0.817, "structure_is_from": "OQMD"}], "energy_above_that_mixture_meV_per_atom": -22}, "notes_on_the_results": {"notes": ["Learned potentials relaxed some other structures of this formula and put them higher, and DFT didn't calculate them, so one may still be lower. The nearest is in space group Cmcm, and is estimated to lie about 20 meV per atom higher.", "The relaxed crystal is itself among the listed phases, one from the Materials Project, and the Materials Project or the COD lists a sample in its space group.", "No moments survive from a start with parallel spins.", "Its electrons could fill whole bands, but these overlap the next by at least 1.97 eV."]}, "run_times": {"relaxation_and_ground_state": ["r²SCAN single point, 2 runs (16 atoms): 28 s (120 k-points, light settings) and 39 s (45 k-points, spin-polarised) on 4 vCPUs (AMD EPYC).", "r²SCAN single point, 2 runs (16 atoms): 16 s (288 k-points) and 24 s (120 k-points, spin-polarised, light settings) on 16 vCPUs.", "r²SCAN relaxation, 2 runs (16 atoms): 20 s (135 k-points, 5 steps) and 25 s (288 k-points, 4 steps) on 16 vCPUs (AMD EPYC).", "r²SCAN single point with band energies (16 atoms, 135 k-points, bands at 123 k-points): 21 s on 16 vCPUs (AMD EPYC).", "r²SCAN single point with density of states (16 atoms, 80 k-points, 640-point k-mesh for the density of states): 19 s on 16 vCPUs (AMD EPYC).", "r²SCAN+SOC single point with density of states (16 atoms, 80 k-points, 640-point k-mesh for the density of states): 87 s on 16 vCPUs (AMD EPYC).", "Together these used 61 vCPU-minutes."]}}